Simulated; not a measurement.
{"material": "amorphous SiO₂/largely crystalline HfO₂ with an oxide layer of 50% Li and 50% Nb", "family": "dipole layers between amorphous silica and largely crystalline hafnia", "design": {"dopant": "Li", "codopant": "Nb", "share": 50}, "added_cations_1e14_per_cm2": {"Li": 3.63, "Nb": 3.63}, "method": "Learned potentials made this structure. NEP89 quenched the two films, and PET-MAD relaxed them, and then, with every mass set to 25 u, melted the middle of the stack at 5000 K, held it at 3200 K for 4.5 ps, cooled it to 1400 K in 9 ps and then to 100 K, and relaxed it. r²SCAN at 500 eV (PAW, Γ point, dipole correction) then relaxed it for up to 12 steps, towards 0.12 eV/Å. Atoms tagged 0 stayed where the potentials put them, and those tagged 2 moved as one body. The undoped stacks' and crystalline oxides' values were calculated beforehand in the DFT code, with the same PAW files. A threshold shift is the vacuum step of a blank, which is the same stack with a layer of HfO₂, less this stack's.", "check_against_measurements": "This method missed its check: for six elements, differences between mean shifts were 0.32 V off, where 0.25 was allowed and predicting no change gives 0.44. That supports a large change's direction, and not its size. The other quantities are unchecked. No measured shift was compared for Li. No measured shift was compared for Nb.", "limits": "There is no silicon channel, gate metal or fixed charge, and the layer was put at the interface by hand. The potentials have no explicit long-range electrostatics. PET-MAD's energies favour large dipoles more than r²SCAN's do, so it probably exaggerates differences between layers. The slab's free faces can set its gap. The melt's height is fixed by an assumed volume for each oxide, which the added thickness mostly repeats.", "note": "This is one small glass. Its step scatters from glass to glass by 0.6 to 1.2 V, depending on the layer, so only the mean of many is a prediction. A state's shares are as the DFT code divides it among the atoms, and another division would give other shares.", "zero_of_the_shifts": "The blank only adds HfO₂ to HfO₂, which should shift nothing, yet its vacuum step lies 0.26 ± 0.05 V from that of the stack with no layer, for an unknown cause. So the zero of these shifts is unsure by about that much, and those from the blank were mostly more negative than the measured ones.", "threshold_shift_of_all_cells_V": {"mean": -0.575, "standard_error": 0.079, "cells": 125, "mean_from_the_stack_with_no_layer": -0.315}, "r2SCAN": {"vacuum_step_hafnia_less_silica_eV": -0.638, "slab_gap_eV": 3.434, "highest_filled_state_shares": {"O": 0.95, "Si": 0.0, "Hf": 0.04, "Li": 0.0, "Nb": 0.0}, "lowest_empty_state_shares": {"O": 0.32, "Si": 0.01, "Hf": 0.03, "Li": 0.01, "Nb": 0.64}, "threshold_shift_V": -0.533, "largest_force_left_eV_per_angstrom": 0.111, "dopants": {"Li": {"effective_coordination_number": 3.1, "oxygen_bond_angstrom": 2.014, "share_of_its_oxygens_on_Si": 0.2, "share_of_its_oxygens_on_Hf": 0.4}, "Nb": {"effective_coordination_number": 4.08, "oxygen_bond_angstrom": 1.882, "share_of_its_oxygens_on_Si": 0.18, "share_of_its_oxygens_on_Hf": 0.59}}, "Si_O_Si_bridges": 47, "oxygens_on_one_Si": 3, "O_O_bonds": 0}, "structure_from_the_learned_potentials": {"cell_angstrom": [10.5, 10.5, 29.0], "elements": "O O O O O Si Si O O O O O O O Si O O Si O O O Si Si Si Si O O Si O O O Si O Si O O O O O O O Si O O O Si O Si O O Si Si O O Si O Si O O Si Si O O O Si O Si O O Si O Si Hf Hf Hf Hf Hf O O O O Hf O O Hf O Hf Hf Hf O O O O Hf O Hf O O O O O O O O O O O O O O O Hf Hf O Hf O Hf O O O Hf O Hf O O O O Hf O Hf O Hf Hf Hf O O O O O O O O O Hf O O O O Li O O Li O O Nb O Li Li Nb Nb O O Nb O", "tags": "11101111001111100001111010001011000001101101100001000001001011000110000121212121212221212211122211122221221121121221221211112211111121221221221111111111111111111111", "positions_angstrom": [[1.328, 10.364, 12.908], [2.426, 7.499, 10.535], [2.088, 4.591, 10.266], [6.349, 4.383, 5.955], [6.925, 9.085, 9.318], [3.23, 7.193, 11.914], [1.867, 4.497, 11.874], [4.792, 6.863, 11.672], [3.03, 7.819, 6.308], [0.044, 4.913, 8.686], [10.46, 0.425, 9.974], [8.047, 3.166, 12.511], [3.446, 6.437, 16.091], [6.814, 5.264, 11.758], [2.763, 10.079, 12.252], [4.617, 9.996, 6.476], [5.6, 1.878, 5.962], [1.66, 4.864, 8.742], [2.139, 3.711, 7.71], [2.485, 5.875, 12.535], [7.223, 8.04, 11.639], [6.742, 3.636, 11.679], [2.469, 8.828, 9.603], [7.954, 4.515, 6.22], [6.321, 6.705, 11.199], [3.749, 8.804, 8.657], [10.024, 2.492, 7.641], [2.183, 3.877, 6.089], [6.549, 3.046, 10.16], [4.959, 3.397, 8.035], [8.111, 0.277, 11.009], [9.665, 3.32, 13.086], [3.728, 3.622, 5.659], [8.817, 10.15, 6.356], [9.662, 0.844, 5.624], [1.021, 2.878, 5.494], [1.15, 9.013, 8.654], [5.369, 3.032, 12.413], [6.412, 6.548, 9.585], [2.187, 6.271, 8.147], [0.335, 4.239, 12.321], [4.006, 2.277, 11.846], [5.723, 0.973, 8.434], [9.354, 8.596, 10.163], [2.629, 10.058, 10.636], [6.803, 7.678, 8.507], [1.872, 5.429, 5.68], [10.202, 9.527, 9.138], [5.679, 7.827, 7.338], [3.226, 8.591, 12.761], [5.149, 3.364, 6.407], [10.038, 2.383, 6.013], [9.385, 9.998, 7.857], [8.171, 4.303, 7.835], [5.798, 0.552, 6.852], [4.143, 2.145, 10.244], [9.48, 3.697, 8.583], [8.848, 3.365, 5.474], [9.996, 1.788, 12.237], [4.233, 8.568, 7.142], [7.886, 9.184, 10.626], [9.211, 2.805, 9.962], [7.244, 10.468, 6.472], [8.555, 5.945, 5.703], [9.135, 7.288, 6.422], [2.783, 3.224, 12.34], [5.384, 2.372, 9.214], [8.223, 7.359, 7.781], [0.26, 7.228, 6.6], [1.817, 6.752, 6.636], [8.934, 8.699, 5.621], [9.408, 1.357, 10.771], [1.002, 1.335, 23.09], [5.254, 4.882, 19.482], [3.597, 3.085, 22.005], [10.489, 8.35, 19.264], [8.845, 6.585, 21.982], [6.367, 3.18, 19.507], [2.48, 4.833, 21.71], [1.238, 4.61, 17.574], [7.725, 4.836, 21.698], [2.528, 3.064, 18.161], [4.968, 3.089, 23.479], [7.41, 10.079, 23.515], [6.262, 1.333, 23.102], [9.146, 10.055, 19.838], [3.598, 6.586, 22.003], [7.861, 2.962, 18.154], [8.843, 10.084, 21.981], [2.154, 3.082, 23.526], [5.942, 4.868, 14.724], [9.107, 6.602, 19.763], [3.657, 8.479, 18.034], [6.262, 4.834, 23.099], [10.212, 3.084, 23.457], [1.006, 4.832, 23.092], [1.356, 1.503, 17.698], [6.4, 10.131, 19.689], [1.102, 6.545, 19.449], [5.007, 1.341, 21.52], [5.007, 8.335, 21.518], [7.411, 6.585, 23.513], [2.153, 6.585, 23.519], [3.928, 10.15, 19.939], [7.726, 8.334, 21.694], [10.254, 1.338, 21.5], [9.122, 3.079, 19.802], [1.144, 10.057, 19.244], [10.255, 8.339, 21.502], [1.09, 10.474, 15.693], [3.816, 3.003, 19.823], [6.264, 8.332, 23.097], [7.78, 6.695, 18.149], [7.41, 3.086, 23.515], [1.006, 8.336, 23.09], [3.833, 6.635, 19.828], [3.595, 10.088, 22.002], [4.966, 10.088, 23.474], [3.914, 1.252, 17.743], [2.152, 10.085, 23.523], [2.28, 10.064, 17.358], [6.26, 5.056, 17.413], [5.112, 1.289, 19.454], [6.4, 6.485, 19.658], [10.213, 6.586, 23.456], [4.966, 6.586, 23.478], [1.133, 3.1, 19.639], [5.1, 8.413, 19.443], [5.72, 1.566, 14.866], [2.584, 6.759, 18.049], [3.788, 4.862, 18.065], [10.453, 4.812, 19.295], [8.843, 3.086, 21.982], [0.03, 1.285, 19.346], [2.479, 1.337, 21.707], [10.254, 4.833, 21.504], [9.022, 1.272, 17.937], [2.481, 8.338, 21.709], [5.005, 4.839, 21.519], [1.237, 8.22, 17.51], [10.21, 10.09, 23.456], [7.726, 1.334, 21.704], [9.016, 8.41, 17.834], [7.736, 10.045, 18.209], [8.005, 6.605, 16.012], [7.86, 3.137, 16.086], [3.709, 3.502, 15.867], [9.102, 10.292, 14.403], [7.685, 1.087, 15.019], [10.346, 2.551, 14.468], [3.807, 10.02, 15.87], [5.006, 3.109, 14.3], [9.124, 4.646, 14.152], [6.977, 10.044, 16.157], [4.596, 5.038, 16.206], [8.906, 4.8, 17.868], [0.312, 3.887, 15.934], [8.29, 8.694, 15.529], [5.312, 0.512, 16.235], [0.186, 0.605, 14.243], [6.504, 8.3, 17.974], [3.794, 0.821, 12.543], [7.744, 4.868, 15.378], [6.444, 1.334, 17.813]]}, "structure_after_r2SCAN": {"cell_angstrom": [10.5, 10.5, 29.0], "elements": "O O O O O Si Si O O O O O O O Si O O Si O O O Si Si Si Si O O Si O O O Si O Si O O O O O O O Si O O O Si O Si O O Si Si O O Si O Si O O Si Si O O O Si O Si O O Si O Si Hf Hf Hf Hf Hf O O O O Hf O O Hf O Hf Hf Hf O O O O Hf O Hf O O O O O O O O O O O O O O O Hf Hf O Hf O Hf O O O Hf O Hf O O O O Hf O Hf O Hf Hf Hf O O O O O O O O O Hf O O O O Li O O Li O O Nb O Li Li Nb Nb O O Nb O", "tags": "11101111001111100001111010001011000001101101100001000001001011000110000121212121212221212211122211122221221121121221221211112211111121221221221111111111111111111111", "positions_angstrom": [[1.288, 10.428, 12.87], [2.433, 7.495, 10.526], [2.106, 4.601, 10.253], [6.349, 4.383, 5.955], [6.936, 9.087, 9.308], [3.213, 7.207, 11.922], [1.844, 4.511, 11.855], [4.785, 6.907, 11.696], [3.03, 7.819, 6.308], [0.044, 4.913, 8.686], [10.453, 0.435, 9.961], [7.989, 3.161, 12.482], [3.386, 6.707, 15.95], [6.791, 5.273, 11.72], [2.727, 10.094, 12.258], [4.617, 9.996, 6.476], [5.6, 1.878, 5.962], [1.66, 4.864, 8.742], [2.139, 3.711, 7.71], [2.487, 5.871, 12.523], [7.218, 8.047, 11.63], [6.692, 3.65, 11.657], [2.467, 8.829, 9.606], [7.954, 4.515, 6.22], [6.301, 6.723, 11.198], [3.749, 8.804, 8.657], [10.024, 2.492, 7.641], [2.183, 3.877, 6.089], [6.532, 3.03, 10.147], [4.959, 3.397, 8.035], [8.114, 0.28, 10.998], [9.603, 3.431, 13.041], [3.728, 3.622, 5.659], [8.817, 10.15, 6.356], [9.662, 0.844, 5.624], [1.021, 2.878, 5.494], [1.15, 9.013, 8.654], [5.298, 3.092, 12.364], [6.374, 6.567, 9.582], [2.187, 6.271, 8.147], [0.294, 4.309, 12.251], [3.958, 2.277, 11.829], [5.723, 0.973, 8.434], [9.355, 8.596, 10.162], [2.617, 10.052, 10.637], [6.803, 7.678, 8.507], [1.872, 5.429, 5.68], [10.202, 9.527, 9.138], [5.679, 7.827, 7.338], [3.163, 8.599, 12.773], [5.149, 3.364, 6.407], [10.038, 2.383, 6.013], [9.385, 9.998, 7.857], [8.171, 4.303, 7.835], [5.798, 0.552, 6.852], [4.111, 2.141, 10.226], [9.48, 3.697, 8.583], [8.848, 3.365, 5.474], [9.979, 1.862, 12.2], [4.233, 8.568, 7.142], [7.889, 9.187, 10.624], [9.19, 2.813, 9.946], [7.244, 10.468, 6.472], [8.555, 5.945, 5.703], [9.135, 7.288, 6.422], [2.714, 3.204, 12.313], [5.362, 2.366, 9.214], [8.223, 7.359, 7.781], [0.26, 7.228, 6.6], [1.817, 6.752, 6.636], [8.934, 8.699, 5.621], [9.402, 1.37, 10.755], [0.994, 1.596, 22.947], [5.226, 5.141, 19.331], [3.588, 3.346, 21.862], [10.464, 8.598, 19.128], [8.836, 6.846, 21.839], [6.345, 3.45, 19.358], [2.472, 5.094, 21.566], [1.177, 4.837, 17.444], [7.717, 5.097, 21.554], [2.491, 3.327, 18.056], [4.959, 3.35, 23.336], [7.401, 10.34, 23.372], [6.253, 1.594, 22.958], [9.126, 10.309, 19.694], [3.589, 6.848, 21.859], [7.832, 3.192, 18.013], [8.834, 10.346, 21.838], [2.145, 3.343, 23.383], [5.886, 5.107, 14.58], [9.089, 6.848, 19.609], [3.646, 8.739, 17.895], [6.254, 5.096, 22.956], [10.203, 3.345, 23.314], [0.998, 5.093, 22.949], [1.338, 1.755, 17.589], [6.381, 10.393, 19.539], [1.082, 6.789, 19.306], [4.998, 1.602, 21.377], [4.999, 8.596, 21.375], [7.402, 6.846, 23.37], [2.144, 6.846, 23.376], [3.903, 10.419, 19.785], [7.718, 8.595, 21.551], [10.246, 1.599, 21.357], [9.104, 3.338, 19.65], [1.113, 10.307, 19.125], [10.246, 8.6, 21.359], [0.984, 10.68, 15.638], [3.801, 3.269, 19.689], [6.255, 8.593, 22.954], [7.757, 6.954, 17.995], [7.402, 3.347, 23.372], [0.997, 8.597, 22.946], [3.82, 6.893, 19.676], [3.587, 10.349, 21.858], [4.958, 10.349, 23.33], [3.907, 1.532, 17.602], [2.143, 10.346, 23.38], [2.242, 10.31, 17.251], [6.205, 5.319, 17.232], [5.096, 1.554, 19.317], [6.386, 6.728, 19.501], [10.204, 6.847, 23.313], [4.958, 6.847, 23.335], [1.114, 3.365, 19.531], [5.087, 8.673, 19.302], [5.651, 1.81, 14.76], [2.566, 7.024, 17.918], [3.745, 5.11, 17.915], [10.418, 5.069, 19.148], [8.835, 3.347, 21.839], [0.007, 1.543, 19.213], [2.47, 1.598, 21.564], [10.246, 5.094, 21.361], [9.012, 1.518, 17.794], [2.473, 8.6, 21.566], [4.996, 5.1, 21.376], [1.216, 8.478, 17.391], [10.202, 10.352, 23.312], [7.717, 1.595, 21.561], [8.997, 8.656, 17.687], [7.723, 10.298, 18.066], [7.951, 6.853, 15.854], [7.786, 3.362, 15.961], [3.621, 3.783, 15.688], [9.037, 10.429, 14.256], [7.596, 1.275, 14.815], [10.263, 2.686, 14.419], [3.735, 10.291, 15.734], [4.911, 3.356, 14.22], [9.017, 4.799, 14.001], [6.934, 10.296, 16.019], [4.528, 5.303, 16.042], [8.862, 5.045, 17.692], [0.234, 4.041, 15.87], [8.168, 8.89, 15.351], [5.258, 0.751, 16.124], [0.119, 0.738, 14.149], [6.48, 8.559, 17.832], [3.786, 0.82, 12.523], [7.676, 5.099, 15.276], [6.428, 1.581, 17.68]]}, "run_times": ["melt and quench of 2 cells with the learned potential PET-MAD, 64 runs (164 atoms): 2,127 to 5,883 s each on 4 vCPUs (AMD EPYC, Intel Xeon).", "r²SCAN relaxation, 125 runs (164 atoms): 100 to 627 s each on 16 vCPUs (AMD EPYC, Intel Xeon).", "HSE06 single point, 4 runs (164 atoms): 667 to 823 s each on 16 vCPUs (AMD EPYC, Intel Xeon)."]}